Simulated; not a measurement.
{"material": "amorphous SiO₂/largely crystalline HfO₂ with an oxide layer of 75% Ge and 25% Ce", "family": "dipole layers between amorphous silica and largely crystalline hafnia", "design": {"dopant": "Ge", "codopant": "Ce", "share": 25}, "added_cations_1e14_per_cm2": {"Ce": 1.81, "Ge": 5.44}, "method": "Learned potentials made this structure. NEP89 quenched the two films, and PET-MAD relaxed them, and then, with every mass set to 25 u, melted the middle of the stack at 5000 K, held it at 3200 K for 4.5 ps, cooled it to 1400 K in 9 ps and then to 100 K, and relaxed it. r²SCAN at 500 eV (PAW, Γ point, dipole correction) then relaxed it for up to 12 steps, towards 0.12 eV/Å. Atoms tagged 0 stayed where the potentials put them, and those tagged 2 moved as one body. The undoped stacks' and crystalline oxides' values were calculated beforehand in the DFT code, with the same PAW files. A threshold shift is the vacuum step of a blank, which is the same stack with a layer of HfO₂, less this stack's.", "check_against_measurements": "This method missed its check: for six elements, differences between mean shifts were 0.32 V off, where 0.25 was allowed and predicting no change gives 0.44. That supports a large change's direction, and not its size. The other quantities are unchecked. No measured shift was compared for Ce. No measured shift was compared for Ge.", "limits": "There is no silicon channel, gate metal or fixed charge, and the layer was put at the interface by hand. The potentials have no explicit long-range electrostatics. PET-MAD's energies favour large dipoles more than r²SCAN's do, so it probably exaggerates differences between layers. The slab's free faces can set its gap. The melt's height is fixed by an assumed volume for each oxide, which the added thickness mostly repeats.", "note": "This is one small glass. Its step scatters from glass to glass by 0.6 to 1.2 V, depending on the layer, so only the mean of many is a prediction. A state's shares are as the DFT code divides it among the atoms, and another division would give other shares.", "zero_of_the_shifts": "The blank only adds HfO₂ to HfO₂, which should shift nothing, yet its vacuum step lies 0.26 ± 0.05 V from that of the stack with no layer, for an unknown cause. So the zero of these shifts is unsure by about that much, and those from the blank were mostly more negative than the measured ones.", "threshold_shift_of_all_cells_V": {"mean": -0.281, "standard_error": 0.07, "cells": 121, "mean_from_the_stack_with_no_layer": -0.006}, "r2SCAN": {"vacuum_step_hafnia_less_silica_eV": -0.728, "slab_gap_eV": 0.765, "highest_filled_state_shares": {"Si": 0.0, "O": 0.95, "Hf": 0.05, "Ge": 0.0, "Ce": 0.0}, "lowest_empty_state_shares": {"Si": 0.0, "O": 0.03, "Hf": 0.0, "Ge": 0.0, "Ce": 0.97}, "threshold_shift_V": -1.364, "largest_force_left_eV_per_angstrom": 0.084, "dopants": {"Ce": {"effective_coordination_number": 4.6, "oxygen_bond_angstrom": 2.187, "share_of_its_oxygens_on_Si": 0.27, "share_of_its_oxygens_on_Hf": 0.55}, "Ge": {"effective_coordination_number": 4.22, "oxygen_bond_angstrom": 1.784, "share_of_its_oxygens_on_Si": 0.17, "share_of_its_oxygens_on_Hf": 0.74}}, "Si_O_Si_bridges": 44, "oxygens_on_one_Si": 9, "O_O_bonds": 0}, "structure_from_the_learned_potentials": {"cell_angstrom": [10.5, 10.5, 29.0], "elements": "Si O Si Si Si O O O O Si O O Si O O O O O Si O O Si O O Si Si O Si O Si O O O O Si O O Si O Si O O O Si Si O Si Si Si O Si O O O Si O O O O O O O O Si O O O O O Si O O O Hf Hf Hf Hf Hf Hf O Hf O Hf O O O O O Hf Hf O O O O Hf O O O Hf O O O O O Hf O O O O Hf Hf Hf Hf O O O O O O O O Hf O Hf O O O Hf O O O O Hf O O O O Hf O Hf O O Hf O O Ge O O Ce Ge Ge O Ge O O O O O Ge O O O Ce O Ge O O O", "tags": "111101100011101111100011001001100010010001111001001111000110010000110111121221211111212122211222211112121211212212112211112112211122112222221222111111111111111111111111", "positions_angstrom": [[9.514, 8.567, 11.692], [2.344, 9.021, 13.764], [8.605, 6.261, 17.157], [2.384, 7.413, 9.355], [8.864, 7.868, 6.238], [9.176, 1.267, 13.906], [0.767, 4.758, 11.961], [5.533, 2.681, 6.576], [7.373, 4.471, 5.936], [2.384, 2.802, 8.791], [0.965, 1.199, 15.495], [9.416, 4.206, 10.129], [5.682, 4.26, 11.441], [10.433, 10.126, 8.466], [3.183, 8.606, 10.128], [8.623, 1.48, 9.537], [8.695, 8.313, 10.289], [3.328, 1.715, 9.581], [7.644, 7.59, 9.27], [9.747, 3.645, 5.287], [7.304, 3.575, 8.38], [9.928, 2.061, 5.667], [7.153, 3.608, 11.1], [2.979, 6.158, 12.33], [4.35, 5.27, 8.695], [6.373, 3.944, 7.086], [1.605, 6.354, 10.253], [0.784, 9.171, 7.454], [3.167, 4.187, 8.576], [4.477, 6.564, 12.809], [10.264, 2.331, 11.828], [6.188, 0.344, 5.557], [8.029, 0.079, 7.402], [1.421, 7.861, 8.14], [0.175, 3.613, 10.914], [2.064, 2.247, 7.328], [4.922, 0.519, 7.909], [7.391, 2.084, 10.488], [10.311, 8.581, 6.317], [8.949, 4.845, 6.068], [3.718, 6.763, 8.775], [4.78, 3.199, 12.258], [0.378, 7.705, 11.808], [8.473, 4.652, 8.919], [4.732, 0.934, 9.46], [1.906, 10.106, 6.771], [2.13, 1.106, 6.194], [9.32, 1.079, 12.286], [5.07, 1.144, 6.409], [5.334, 5.141, 7.427], [4.794, 8.637, 10.498], [0.85, 3.975, 16.428], [4.968, 10.236, 10.516], [7.71, 5.979, 9.424], [7.746, 10.481, 5.796], [3.649, 1.097, 5.611], [9.071, 6.394, 5.563], [5.087, 4.867, 10.066], [5.971, 1.87, 9.807], [9.815, 1.931, 7.296], [0.899, 1.515, 5.196], [1.024, 6.514, 13.869], [9.45, 4.824, 7.625], [9.256, 0.728, 8.235], [8.181, 7.773, 7.723], [7.981, 8.925, 5.357], [4.442, 6.808, 14.422], [9.916, 10.156, 11.828], [8.751, 1.072, 5.079], [1.364, 6.364, 11.909], [6.091, 8.05, 9.645], [1.157, 3.072, 9.772], [1.485, 9.059, 19.44], [7.071, 9.139, 23.492], [4.289, 5.467, 18.833], [8.821, 6.555, 22.393], [5.318, 1.303, 22.39], [3.624, 2.14, 19.542], [5.318, 6.553, 22.394], [8.834, 6.308, 20.257], [5.958, 7.048, 15.971], [0.109, 4.062, 19.047], [9.65, 0.419, 16.025], [5.302, 0.581, 13.569], [1.817, 10.434, 23.861], [8.871, 1.163, 20.269], [0.074, 5.146, 21.913], [2.043, 1.136, 20.248], [0.07, 9.142, 23.492], [1.818, 6.553, 22.397], [0.066, 10.396, 21.908], [2.812, 4.012, 19.499], [5.226, 3.604, 18.867], [3.567, 10.391, 21.906], [0.07, 3.89, 23.494], [7.07, 2.416, 22.102], [1.817, 2.74, 23.918], [5.312, 1.323, 20.373], [7.016, 7.794, 19.675], [4.824, 8.02, 12.037], [5.306, 5.386, 17.033], [8.82, 7.991, 23.92], [4.078, 0.243, 18.471], [5.318, 10.432, 23.863], [7.066, 0.325, 19.828], [0.07, 7.672, 22.102], [8.536, 2.157, 16.229], [8.61, 9.086, 20.006], [8.817, 10.432, 23.867], [3.595, 9.379, 19.893], [8.82, 1.304, 22.392], [3.57, 9.139, 23.491], [10.269, 10.191, 19.781], [1.819, 7.993, 23.921], [5.514, 9.028, 20.34], [9.62, 4.015, 14.182], [7.071, 10.389, 21.907], [3.568, 7.666, 22.105], [6.507, 8.131, 14.335], [10.091, 0.042, 17.862], [1.735, 8.038, 16.311], [1.564, 7.408, 18.17], [0.069, 2.424, 22.099], [5.067, 2.418, 14.083], [5.531, 2.193, 16.159], [7.07, 7.666, 22.103], [8.816, 5.182, 23.864], [5.578, 0.188, 17.082], [2.576, 2.427, 17.624], [3.09, 2.848, 14.763], [5.319, 2.74, 23.916], [3.565, 5.139, 21.911], [6.572, 3.387, 17.402], [3.734, 0.373, 15.84], [7.067, 5.14, 21.908], [3.568, 2.417, 22.103], [5.317, 5.181, 23.866], [3.568, 3.888, 23.494], [8.821, 2.74, 23.92], [1.816, 1.305, 22.389], [10.108, 8.986, 14.913], [5.32, 7.991, 23.917], [7.069, 3.888, 23.492], [1.819, 5.183, 23.873], [1.317, 6.432, 20.093], [8.459, 2.818, 14.616], [6.722, 9.542, 18.316], [8.12, 4.715, 17.184], [1.145, 4.294, 14.469], [8.262, 8.468, 14.618], [10.36, 5.47, 20.049], [7.298, 7.062, 17.818], [1.619, 4.039, 18.06], [8.543, 8.174, 12.902], [8.243, 6.863, 15.612], [6.878, 3.315, 14.172], [5.559, 6.371, 20.116], [5.11, 8.751, 16.401], [2.547, 1.645, 15.996], [6.814, 1.542, 18.203], [7.772, 1.241, 11.821], [5.689, 5.576, 12.421], [4.401, 9.32, 14.201], [7.909, 9.886, 15.652], [1.164, 8.12, 14.675], [10.06, 6.642, 17.76], [3.537, 7.622, 18.839], [2.455, 5.59, 17.663]]}, "structure_after_r2SCAN": {"cell_angstrom": [10.5, 10.5, 29.0], "elements": "Si O Si Si Si O O O O Si O O Si O O O O O Si O O Si O O Si Si O Si O Si O O O O Si O O Si O Si O O O Si Si O Si Si Si O Si O O O Si O O O O O O O O Si O O O O O Si O O O Hf Hf Hf Hf Hf Hf O Hf O Hf O O O O O Hf Hf O O O O Hf O O O Hf O O O O O Hf O O O O Hf Hf Hf Hf O O O O O O O O Hf O Hf O O O Hf O O O O Hf O O O O Hf O Hf O O Hf O O Ge O O Ce Ge Ge O Ge O O O O O Ge O O O Ce O Ge O O O", "tags": "111101100011101111100011001001100010010001111001001111000110010000110111121221211111212122211222211112121211212212112211112112211122112222221222111111111111111111111111", "positions_angstrom": [[9.501, 8.539, 11.662], [2.297, 8.935, 13.706], [8.601, 6.145, 17.061], [2.372, 7.398, 9.357], [8.864, 7.868, 6.238], [9.186, 1.208, 13.875], [0.766, 4.698, 11.944], [5.533, 2.681, 6.576], [7.373, 4.471, 5.936], [2.384, 2.802, 8.791], [0.944, 1.031, 15.448], [9.402, 4.195, 10.13], [5.673, 4.205, 11.429], [10.433, 10.126, 8.466], [3.157, 8.589, 10.137], [8.631, 1.484, 9.531], [8.696, 8.308, 10.255], [3.328, 1.716, 9.583], [7.636, 7.579, 9.259], [9.747, 3.645, 5.287], [7.304, 3.575, 8.38], [9.928, 2.061, 5.667], [7.152, 3.561, 11.107], [2.977, 6.085, 12.28], [4.35, 5.27, 8.695], [6.373, 3.944, 7.086], [1.586, 6.336, 10.246], [0.784, 9.171, 7.454], [3.167, 4.187, 8.576], [4.463, 6.495, 12.78], [10.249, 2.29, 11.799], [6.188, 0.344, 5.557], [8.029, 0.079, 7.402], [1.421, 7.861, 8.14], [0.156, 3.573, 10.893], [2.064, 2.247, 7.328], [4.922, 0.519, 7.909], [7.39, 2.046, 10.49], [10.311, 8.581, 6.317], [8.949, 4.845, 6.068], [3.718, 6.763, 8.775], [4.762, 3.135, 12.229], [0.332, 7.636, 11.81], [8.469, 4.646, 8.915], [4.724, 0.92, 9.46], [1.906, 10.106, 6.771], [2.13, 1.106, 6.194], [9.324, 1.024, 12.259], [5.07, 1.144, 6.409], [5.334, 5.141, 7.427], [4.778, 8.611, 10.488], [0.862, 3.788, 16.355], [4.94, 10.21, 10.507], [7.704, 5.971, 9.422], [7.746, 10.481, 5.796], [3.649, 1.097, 5.611], [9.071, 6.394, 5.563], [5.096, 4.843, 10.057], [5.974, 1.841, 9.804], [9.815, 1.931, 7.296], [0.899, 1.515, 5.196], [1.025, 6.427, 13.815], [9.45, 4.824, 7.625], [9.256, 0.728, 8.235], [8.181, 7.773, 7.723], [7.981, 8.925, 5.357], [4.388, 6.709, 14.393], [9.945, 10.116, 11.791], [8.751, 1.072, 5.079], [1.347, 6.31, 11.909], [6.085, 8.041, 9.631], [1.137, 3.041, 9.751], [1.482, 8.895, 19.348], [7.088, 8.953, 23.429], [4.286, 5.305, 18.784], [8.838, 6.369, 22.33], [5.335, 1.117, 22.328], [3.642, 1.969, 19.493], [5.336, 6.367, 22.331], [8.847, 6.116, 20.184], [5.953, 6.917, 15.936], [0.11, 3.892, 18.972], [9.616, 0.306, 15.989], [5.274, 0.478, 13.542], [1.834, 10.248, 23.799], [8.892, 0.994, 20.211], [0.091, 4.96, 21.851], [2.066, 0.945, 20.184], [0.087, 8.956, 23.43], [1.836, 6.367, 22.335], [0.083, 10.21, 21.846], [2.809, 3.84, 19.446], [5.224, 3.445, 18.796], [3.584, 10.205, 21.844], [0.087, 3.704, 23.432], [7.088, 2.23, 22.04], [1.834, 2.554, 23.855], [5.327, 1.162, 20.312], [7.02, 7.635, 19.625], [4.806, 7.951, 12.008], [5.273, 5.268, 16.975], [8.838, 7.805, 23.857], [4.098, 0.082, 18.42], [5.336, 10.246, 23.8], [7.082, 0.175, 19.766], [0.088, 7.486, 22.04], [8.508, 2.063, 16.194], [8.625, 8.914, 19.939], [8.834, 10.246, 23.804], [3.606, 9.212, 19.84], [8.838, 1.118, 22.329], [3.587, 8.953, 23.428], [10.276, 10.02, 19.726], [1.836, 7.807, 23.858], [5.517, 8.86, 20.273], [9.627, 3.941, 14.167], [7.088, 10.203, 21.844], [3.586, 7.48, 22.042], [6.454, 8.013, 14.28], [10.037, -0.085, 17.811], [1.751, 7.9, 16.241], [1.575, 7.247, 18.105], [0.086, 2.238, 22.037], [5.053, 2.31, 14.043], [5.512, 2.069, 16.106], [7.087, 7.48, 22.041], [8.833, 4.996, 23.801], [5.599, 0.044, 17.033], [2.565, 2.261, 17.568], [3.058, 2.73, 14.719], [5.336, 2.554, 23.854], [3.583, 4.953, 21.848], [6.584, 3.231, 17.345], [3.712, 0.239, 15.792], [7.084, 4.954, 21.846], [3.586, 2.231, 22.04], [5.334, 4.995, 23.804], [3.585, 3.702, 23.431], [8.838, 2.554, 23.857], [1.834, 1.119, 22.326], [10.064, 8.879, 14.884], [5.337, 7.805, 23.855], [7.087, 3.702, 23.429], [1.836, 4.997, 23.811], [1.32, 6.254, 20.011], [8.456, 2.741, 14.588], [6.724, 9.396, 18.259], [8.096, 4.608, 17.049], [1.15, 4.22, 14.434], [8.201, 8.389, 14.566], [10.371, 5.278, 20.004], [7.302, 6.934, 17.748], [1.63, 3.863, 18.009], [8.482, 8.186, 12.843], [8.223, 6.775, 15.529], [6.867, 3.212, 14.135], [5.574, 6.201, 20.047], [5.092, 8.622, 16.349], [2.518, 1.505, 15.938], [6.825, 1.399, 18.145], [7.771, 1.166, 11.797], [5.684, 5.508, 12.421], [4.354, 9.207, 14.196], [7.842, 9.816, 15.587], [1.126, 8.042, 14.635], [10.065, 6.514, 17.635], [3.538, 7.443, 18.783], [2.445, 5.412, 17.58]]}, "run_times": ["melt and quench of 2 cells with the learned potential PET-MAD, 64 runs (168 atoms): 2,099 to 6,248 s each on 4 vCPUs (AMD EPYC, Intel Xeon).", "r²SCAN relaxation, 127 runs (168 atoms): 336 to 10,335 s each on 16 vCPUs (AMD EPYC, Intel Xeon).", "HSE06 single point, 4 runs (168 atoms): 605 to 1,280 s each on 16 vCPUs (AMD EPYC, Intel Xeon)."]}